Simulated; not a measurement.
{"property": "adsorption energy", "adsorbate": "N", "adsorbate_name": "nitrogen atom", "adsorbate_formula": "N", "surface": "bare hexagonal La₂O₃(0001)", "series": ["Adsorption of single atoms on bare hexagonal La₂O₃(0001), changing the element", "Adsorption of NHx on bare hexagonal La₂O₃(0001), changing the number of H", "Adsorption of N on bare oxides, changing the oxide", "Adsorption of N on hexagonal La₂O₃(0001), changing how the surface is ended"], "definition": "The energy of the slab with one adsorbate, less those of the relaxed clean slab and the free adsorbate, so that a negative one means binding. It has no zero-point, thermal or spin–orbit term.", "method": "Plane-wave PAW DFT, with a dipole correction and Gaussian smearing of 0.01 eV, extrapolated to none. r²SCAN+rVV10 relaxed the slabs at a cutoff of 570 eV with the Γ point. rev-vdW-DF2, RPBE-D3, HSE06-D3 and ωB97M-V are self-consistent single points on those structures, at 510 eV (570 for ωB97M-V). D3 is the dftd3 library's, with zero damping for RPBE and Becke–Johnson damping for HSE06. The free adsorbate is in a box, at Γ. The DFT code's cutoffs are the middle of a smooth edge, and its single points have its search for lower electronic states. Its runs with the adsorbate are spin-polarised, with the total moment held.", "slab": "The slab was cut from the bulk crystal, with 2 layers of five planes, of which the lowest is held. Its back is bare and relaxed. Its cell has 54 O and 36 La, and one adsorbate on one side, which is 0.83 per nm².", "search": "The learned potential PET-MAD with D3 proposed poses from 64 starts and 8 further moves. DFT took a few steps in 10 trials, starting with 1 or 3 unpaired electrons, and went on to relax 2. The search didn't look for reactions with the surface or for sites beneath it, which may lie lower. Starts were put in contact, so a barrier may lie between the gas and a structure here.", "known_errors": "Against 25 measured energies of small molecules on bare MgO, TiO₂ and ZnO, r²SCAN+rVV10 passed our check. It missed them by 0.12 eV on average (20% of their mean), always binding too strongly, and changes between like cases by 0.08 eV (23%). The other methods' errors in the energies were 9% in rev-vdW-DF2, 17% in RPBE-D3, 24% in HSE06-D3 and 19% in ωB97M-V. None of those adsorbates was a radical or a reactive fragment, so this case counts as unchecked. In 76 adsorptions of molecules on silicon and, less often, its oxide and nitride, mostly weak ones, the mean differences from our values corrected to CCSD(T) were 8% (0.05 eV) for r²SCAN+rVV10, 10% for rev-vdW-DF2, 12% for ωB97M-V, 15% for RPBE-D3 and 17% for HSE06-D3. In 70 random cases, two searches that were at least as thorough as this one differed by over 0.05 eV in five (by up to 1.2 eV, or about 50%), and in a sixth only one of them found a minimum with the molecule whole. So a lower structure is missed in a few per cent or more. In 25 cases, 1.3 to 2 times the area moved the energy by 0.02 eV on average (1%), and 0.19 at most. In 27 cases on nine crystalline faces, a slab half as thick again moved it by 0.01 eV on average (1%) and 0.08 at most, but on rutile TiO₂(110) the thickness moved it by up to 0.3 eV (12%).", "adsorption_energy_eV": {"r²SCAN+rVV10": -1.98, "rev-vdW-DF2": -2.31, "RPBE-D3": -2.06, "HSE06-D3": -2.08, "ωB97M-V": -1.85}, "the_same_from_half_of_N2_eV": {"r²SCAN+rVV10": 2.81, "rev-vdW-DF2": 2.85, "RPBE-D3": 3.0, "HSE06-D3": 2.83, "ωB97M-V": 3.15}, "in_r²SCAN+rVV10": {"geometry": {"about": "A bond here is a distance within 0.4 Å of the sum of two covalent radii, or 0.3 Å with H.", "binding": "It is bonded to 3 La and 1 O of the surface. Within the slab 1 La–O bond opened.", "bonds_to_the_surface": {"adsorbate N to surface La (which had bonds to 6 O)": {"ang": [2.43, 2.56, 2.56], "bond_index_ICOBI": [0.59, 0.38, 0.38]}, "adsorbate N to surface O (which had bonds to 3 La)": {"ang": [1.33], "bond_index_ICOBI": [1.35]}}, "height_of_its_lowest_N_over_the_outermost_O_ang": 0.22, "largest_move_in_the_slab_but_for_H_ang": {"O": 1.4}, "shortest_distance_to_its_periodic_images_ang": 11.79}, "parts_of_the_energy_eV": {"straining_the_slab": 2.46, "joining_the_two_in_those_shapes": -4.44}, "rVV10's_term_within_the_whole_eV": -0.1, "bader_charges_e": {"net_on_the_adsorbate's_atoms": -0.64, "at_its_closest_bonds_before_and_after": {"surface La (which had bonds to 6 O)": [2.09, 2.06], "surface O (which had bonds to 3 La)": [-1.38, -0.71]}}, "shift_of_the_vacuum_level_on_adsorption_eV": 0.23, "moments_muB": {"free_adsorbate": 3.0, "clean_slab": 0.0, "slab_with_the_adsorbate": 1.0, "of_which_on_the_adsorbate_by_hirshfeld": 0.52, "largest_on_an_atom_of_the_slab": {"O": 0.31}}, "vibrations": {"about": "Harmonic and unscaled. The slab is fixed but for atoms bonded to the adsorbate (unless 6.5 or more times as heavy as their partner), so some modes are partly the slab's. The zero-point change is with all of it fixed. The adsorbed list has only modes with over 12% of their kinetic energy on the adsorbate. Modes against the surface are rough, and those under 100 cm⁻¹ aren't listed.", "adsorbed_per_cm": [1185], "change_of_zero_point_energy_on_adsorption_eV": 0.09}, "other_relaxed_structures": [{"binding": "It is bonded to 2 La and 1 O of the surface.", "closest_bonds": ["adsorbate N to surface La (which had bonds to 6 O), 2.49 Å", "adsorbate N to surface La (which had bonds to 6 O), 2.49 Å"], "energy_from_the_same_zero_eV": -1.74}], "structure": {"about": "In Å, from the slab's nearest atom, with z along the outward normal.", "cell_ang": [[11.786, 0.0, 0.0], [-5.893, 10.207, 0.0], [0.0, 0.0, 27.0]], "adsorbate": ["N 0.00 1.21 -0.55"], "nearest_atoms_of_the_slab": ["O 0.00 0.00 0.00", "La 0.00 3.44 -1.51", "La 2.04 -0.06 -1.42", "La -2.04 -0.06 -1.42", "O 1.94 2.23 -2.97", "O -1.94 2.23 -2.97", "O 0.00 -1.07 -2.94", "O 1.97 4.52 -0.86", "O -1.97 4.52 -0.87", "La 0.00 1.10 -4.44"]}}, "orbital_levels_from_the_vacuum_eV": {"about": "A thin slab's edges differ from a thick crystal's, and may be those of either face. An empty level within 1.2 eV of the vacuum is left out.", "r²SCAN+rVV10": {"clean_slab_over_the_whole_zone": {"highest_filled": -5.74, "lowest_empty": -1.34}, "free_adsorbate": {"highest_filled": -8.85, "lowest_empty": -3.11}, "clean_slab_on_the_mesh": {"highest_filled": -5.81, "lowest_empty": -1.34}, "with_the_adsorbate_on_the_mesh": {"highest_filled": -4.49, "lowest_empty": -3.39, "shares_of_those_on_the_adsorbate": [0.49, 0.46]}}, "HSE06": {"clean_slab_over_the_whole_zone": {"highest_filled": -6.36}, "free_adsorbate": {"highest_filled": -9.79, "lowest_empty": -2.74}, "clean_slab_on_the_mesh": {"highest_filled": -6.44}, "with_the_adsorbate_on_the_mesh": {"highest_filled": -5.06, "lowest_empty": -2.81, "shares_of_those_on_the_adsorbate": [0.51, 0.45]}}}, "runs_below": "They are those on the slab with its adsorbate, and any that ran out of memory. The references' had like inputs, and are left out with their warnings. The first steps were stopped after six on purpose, which the DFT code can call a failure.", "run_times": ["search for poses with the learned potential PET-MAD-S 1.6.0 and D3 (91 atoms): 239 s on 16 vCPUs (Intel Xeon).", "r²SCAN+rVV10 first steps from several poses in the DFT code, 3 runs (91 atoms): 301 to 1,079 s each on 8 vCPUs (AMD EPYC, Intel Xeon).", "r²SCAN+rVV10 relaxation, 2 runs (91 atoms): 90 to 145 s each on 8 vCPUs (AMD EPYC).", "r²SCAN+rVV10 forces at displaced structures, for vibrations, in the DFT code (91 atoms): 674 s on 8 vCPUs (AMD EPYC).", "r²SCAN+rVV10 single point, 2 runs (91 atoms): 199 to 265 s each on 8 vCPUs (AMD EPYC).", "rev-vdW-DF2 and RPBE single points (91 atoms): 186 s on 8 vCPUs (AMD EPYC).", "HSE06 single point (91 atoms): 23 s on one H200.", "ωB97M-V single point (91 atoms): 69 s on one H200."]}